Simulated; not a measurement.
{"formula": "CsZn4(BO3)3", "space_group": "P2/c", "property": "electric field gradients and quadrupole couplings", "method": {"name": "r²SCAN", "program": "dft", "known_error": "In our tests on 74 crystals, 83 quadrupole couplings of various elements lay typically 10% from the measured ones, and within 25% four times in five, though small ones can be far off."}, "notes": ["The gradients are for atoms at rest. Vzz is the tensor's principal value of largest size. A coupling is the size of eQVzz/h, for the isotope's tabulated quadrupole moment Q (Stone, IAEA, INDC(NDS)-0833, 2021). A site's number counts its element's sites in the structure's order.", "The remaining notes are on the crystal's structure and ground state.", "The gap in r²SCAN is typically 20 to 30% too narrow, by our tests."], "caution": "Some of these results are doubtful; see the notes after them.", "values": {"sites": {"Cs": {"Vzz_1e21_V_per_m2": 12.1, "asymmetry": 0.37, "isotope": "133Cs", "quadrupole_coupling_size_MHz": 1.0, "highest_NQR_line_MHz": 0.212}, "Zn1": {"Vzz_1e21_V_per_m2": -3.92, "asymmetry": 0.94, "isotope": "67Zn", "quadrupole_coupling_size_MHz": 11.6, "highest_NQR_line_MHz": 3.09}, "Zn2": {"Vzz_1e21_V_per_m2": -2.64, "asymmetry": 0.73, "isotope": "67Zn", "quadrupole_coupling_size_MHz": 7.78, "highest_NQR_line_MHz": 2.15}, "B1": {"Vzz_1e21_V_per_m2": 2.55, "asymmetry": 0.07, "Vzz_axis": "at 90° to its shortest bond (to O)", "isotope": "11B", "quadrupole_coupling_size_MHz": 2.5, "highest_NQR_line_MHz": 1.25}, "B2": {"Vzz_1e21_V_per_m2": 2.73, "asymmetry": 0.31, "Vzz_axis": "at 88° to its shortest bond (to O)", "isotope": "11B", "quadrupole_coupling_size_MHz": 2.68, "highest_NQR_line_MHz": 1.36}, "O1": {"Vzz_1e21_V_per_m2": -6.73, "asymmetry": 0.85, "isotope": "17O", "quadrupole_coupling_size_MHz": 4.17, "highest_NQR_line_MHz": 1.13}, "O2": {"Vzz_1e21_V_per_m2": -8.15, "asymmetry": 0.77, "isotope": "17O", "quadrupole_coupling_size_MHz": 5.05, "highest_NQR_line_MHz": 1.39}, "O3": {"Vzz_1e21_V_per_m2": -9.63, "asymmetry": 0.22, "isotope": "17O", "quadrupole_coupling_size_MHz": 5.96, "highest_NQR_line_MHz": 1.77}, "O4": {"Vzz_1e21_V_per_m2": 5.13, "asymmetry": 0.76, "isotope": "17O", "quadrupole_coupling_size_MHz": 3.18, "highest_NQR_line_MHz": 0.875}, "O5": {"Vzz_1e21_V_per_m2": 6.06, "asymmetry": 0.79, "isotope": "17O", "quadrupole_coupling_size_MHz": 3.75, "highest_NQR_line_MHz": 1.03}}}, "structure": {"cell": {"a": 6.859, "b": 5.015, "c": 12.951, "beta": 92.51}, "sites": [["Cs", "2e", 0, 0.24, 0.25], ["Zn", "4g", 0.212, 0.3333, 0.5609], ["Zn", "4g", 0.4867, 0.1468, 0.1263], ["B", "2f", 0.5, 0.6517, 0.25], ["B", "4g", 0.193, 0.1534, 0.958], ["O", "2f", 0.5, 0.3753, 0.25], ["O", "4g", 0.044, 0.2482, 0.8981], ["O", "4g", 0.271, 0.1017, 0.4426], ["O", "4g", 0.2769, 0.2981, 0.04], ["O", "4g", 0.4055, 0.2107, 0.6707]], "relaxed_in": "r²SCAN", "starting_structure": "a calculated one from the Materials Project"}, "ground_state": {"method": "r²SCAN", "program": "dft", "energy_above_hull_meV_per_atom": 2, "magnetic_order": "none"}, "notes_on_the_results": {"notes": ["By Löwdin's projections, B1's p orbital along the axis of Vzz holds 0.55 electrons, and the two across it 0.63 each on average; B2's p orbital along the axis of Vzz holds 0.55 electrons, and the two across it 0.64 each on average. These counts move charge from anions to cations, so they compare only between sites with like neighbours, and to about 0.03 electron. In our tests an imbalance of under 0.2 electron followed the gradient poorly.", "Where the asymmetry is near 1, Vzz's sign and axis say little."]}, "run_times": {"this_property": ["r²SCAN single point with electric field gradients (34 atoms, 80 k-points): 15 s on 16 vCPUs (AMD EPYC).", "r²SCAN single point (34 atoms, 80 k-points): 32 s on 16 vCPUs (Intel Xeon).", "Together these used 13 vCPU-minutes."]}}